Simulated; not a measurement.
{"formula": "ScNbIr2Sb2", "space_group": "Pmn2_1", "property": "Seebeck coefficient against doping and temperature", "of": {"carriers": "holes"}, "method": {"name": "Boltzmann equation at a constant relaxation time, on r²SCAN's bands with spin–orbit coupling", "program": "The DFT code and BoltzTraP2 26.3.1", "known_error": "In our tests on 18 doped crystals with gaps under 1 eV in r²SCAN, it missed 76 measured coefficients by 24 μV/K in the median, and nine in ten by under 100. Our checks add no k-points between the lines that a note describes, so a value can occasionally be off by several times what they show, above all where many bands cross near an edge, as in a supercell."}, "notes": ["In an intermetallic compound of a transition metal, HSE06 can make the gap far too wide.", "The undoped values hang on the gap, and the coefficient above all on the assumption that electrons and holes have the same relaxation time. At 300 K they hold only for a perfect crystal, since a real one's defects can outnumber so few carriers.", "Each mass is that of one parabolic band with as many holes and the same conductivity or Seebeck coefficient. Those are of the holes alone, and count the undoped crystal's own among them.", "While one sign of carrier conducts, the coefficient depends on how the relaxation time changes with energy, and not on its length. The second set of values has scattering in proportion to the density of states, which in doped crystals missed measurements by more, nearly always falling short, and sometimes had the wrong sign.", "The highest power factor is sought among the dopings of 10¹⁷ to 10²¹ per cm³ that give the coefficient the carriers' own sign, and leave the Fermi level within 0.5 eV of the gap.", "Doping only moves the Fermi level in the static crystal's bands, which is crude at 10²¹ per cm³. Phonon drag and polarons are left out, and whether the crystal can be so doped or so heated isn't calculated."], "caution": "Some of these results are doubtful; see the notes after them.", "values": {"net_doping_per_cm3": [1e+18, 1e+19, 1e+20, 1e+21], "seebeck_coefficient_microvolt_per_K": {"300 K": [505, 309, 127, 25], "600 K": [394, 381, 190, 58], "900 K": [-20, 248, 236, 93]}, "seebeck_coefficient_with_scattering_by_density_of_states_microvolt_per_K": {"300 K": [451, 260, 102, -13], "600 K": [346, 342, 155, -6], "900 K": [-13, 217, 188, 14]}, "seebeck_coefficient_by_axis_microvolt_per_K": {"a": {"300 K": [508, 312, 128, 20], "600 K": [480, 382, 190, 51], "900 K": [148, 324, 235, 87]}, "b": {"300 K": [416, 219, 48, 114], "600 K": [-402, 348, 263, 183], "900 K": [-401, -220, 378, 230]}, "c": {"300 K": [503, 308, 126, 29], "600 K": [292, 378, 190, 59], "900 K": [-162, 150, 233, 87]}}, "conductivity_over_relaxation_time_1e18_per_ohm_m_s": {"300 K": [0.041, 0.4, 3.7, 20], "600 K": [0.045, 0.34, 3.2, 19], "900 K": [0.3, 0.4, 2.7, 18]}, "conductivity_over_relaxation_time_by_axis_1e18_per_ohm_m_s": {"a": {"300 K": [0.084, 0.83, 7.7, 40], "600 K": [0.088, 0.71, 6.7, 39], "900 K": [0.47, 0.78, 5.6, 36]}, "b": {"300 K": [0.0017, 0.015, 0.065, 1.5], "600 K": [0.004, 0.0089, 0.07, 1.9], "900 K": [0.074, 0.043, 0.12, 2.2]}, "c": {"300 K": [0.036, 0.35, 3.2, 17], "600 K": [0.043, 0.29, 2.7, 17], "900 K": [0.37, 0.4, 2.3, 15]}}, "undoped_seebeck_coefficient_microvolt_per_K": {"300 K": -34, "600 K": -54, "900 K": -63}, "undoped_seebeck_coefficient_with_scattering_by_density_of_states_microvolt_per_K": {"300 K": -230, "600 K": -80, "900 K": -50}, "undoped_seebeck_coefficient_by_axis_microvolt_per_K": {"a": {"300 K": 379, "600 K": 186, "900 K": 109}, "b": {"300 K": -967, "600 K": -588, "900 K": -408}, "c": {"300 K": -312, "600 K": -228, "900 K": -200}}, "undoped_conductivity_over_relaxation_time_1e18_per_ohm_m_s": {"300 K": 5.7e-05, "600 K": 0.031, "900 K": 0.31}, "undoped_conductivity_over_relaxation_time_by_axis_1e18_per_ohm_m_s": {"a": {"300 K": 8.6e-05, "600 K": 0.046, "900 K": 0.46}, "b": {"300 K": 1.8e-05, "600 K": 0.0087, "900 K": 0.08}, "c": {"300 K": 6.8e-05, "600 K": 0.037, "900 K": 0.38}}, "undoped_carriers_of_each_sign_per_cm3": {"300 K": 680000000000000.0, "600 K": 4.2e+17, "900 K": 4.8e+18}, "fermi_level_below_the_valence_band_top_eV": {"300 K": [-0.09, -0.02, 0.06, 0.3], "600 K": [-0.22, -0.11, 0.02, 0.28], "900 K": [-0.27, -0.21, -0.03, 0.25]}, "conductivity_mass_in_electron_masses": {"300 K": [0.7, 0.7, 0.77, 1.4], "600 K": [0.83, 0.84, 0.89, 1.5], "900 K": [1.0, 1.0, 1.1, 1.6]}, "seebeck_mass_in_electron_masses": {"300 K": [1.1, 1.1, 1.0, 0.83], "600 K": [0.99, 0.99, 0.95, 0.97], "900 K": [0.97, 0.97, 0.96, 1.1]}, "highest_power_factor_over_relaxation_time_1e10_W_per_m_K2_s": {"300 K": 6.2, "600 K": 12, "900 K": 17}, "doping_at_that_power_factor_per_cm3": {"300 K": 6e+19, "600 K": 1e+20, "900 K": 3e+20}, "seebeck_coefficient_at_that_power_factor_microvolt_per_K": {"300 K": 162, "600 K": 172, "900 K": 165}, "gap_of_these_bands_eV": 0.54}, "structure": {"cell": {"a": 4.424, "b": 8.835, "c": 6.245}, "sites": [["Sc", "2a", 0, 0.1246, 0], ["Nb", "2a", 0, 0.6238, 0.0133], ["Ir", "2a", 0, 0.3851, 0.2717], ["Ir", "2a", 0, 0.8622, 0.2421], ["Sb", "2a", 0, 0.1197, 0.4971], ["Sb", "2a", 0, 0.6308, 0.5179]], "relaxed_in": "r²SCAN", "starting_structure": "a calculated one from the Open Quantum Materials Database"}, "ground_state": {"method": "r²SCAN", "program": "dft", "energy_above_hull_meV_per_atom": 0, "magnetic_order": "none"}, "notes_on_the_results": {"notes": ["The undoped crystal's own electrons and holes change the coefficient by 10 μV/K or more up to 10¹⁸ per cm³ at 600 K and up to 10¹⁹ at 900 K, and the second set's often at heavier doping and lower temperature too. Those values, of which some even have their sign reversed, hang on the gap, and on giving electrons and holes the same relaxation time. HSE06 gives these bands a gap of 0.94 eV.", "The bands have a gap of 0.54 eV, against a gap of 0.62 eV without spin–orbit coupling.", "Within 0.3 eV of their top, the valence bands have maxima at Γ (one valley).", "The sums count the calculated bands' states within 1.2 eV of the band edges, with BoltzTraP2's limit on the Fermi function's argument (fd._FD_XMAX) set to 60. For the second set, our script finds the mean squared velocity at each energy in bins of 0.005 meV, on up to eight randomly shifted k-meshes.", "BoltzTraP2 interpolated the bands from 500 k-points that symmetry leaves distinct, and misses further points near the edges by about 1 meV. The crystal's lattice planes lie up to 8.8 Å apart, so each k-point near a band edge was put on a line of 12 across the zone, at right angles to those planes. As a check, the sums were repeated with lines of half as many, and with a Fourier series that is smoother from one line to the next, each time with other random shifts. That changes the given tables of Seebeck coefficients and conductivities by 4% or less, with a coefficient's size taken as at least 86 μV/K and at most 500.", "The values without an axis are for grains of all orientations side by side. It can conduct under 5% as well along b as it does at best, so the coefficient there is of little use, and a few carriers of the other sign can set it.", "The remaining notes are on the crystal's structure and ground state.", "Without spin–orbit coupling, a narrow gap in r²SCAN of a compound of Sb, Te, Hg or Tl can be too wide as well as too narrow."]}, "run_times": {"this_property": ["r²SCAN+SOC single point with band energies, 4 runs (12 atoms, 80 k-points): from 37 s (bands at 4 k-points) to 2.6 min (bands at 142 k-points) on 16 vCPUs (Intel Xeon), summing to 6.5 min.", "r²SCAN+SOC single point with band energies, 2 runs (12 atoms, 80 k-points): 82 s (bands at 127 k-points) and 98 s (bands at 128 k-points) on 16 vCPUs (Intel Xeon).", "BoltzTraP2, band interpolation and Boltzmann transport, 3 runs (12 atoms, 22 bands): from 38 s to 61 s (both of those: 500 irreducible k-points) on 4 vCPUs (AMD EPYC), summing to 2.6 min.", "BoltzTraP2, band interpolation and search for valleys (12 atoms, 22 bands, 251 irreducible k-points): 10 s on 4 vCPUs (AMD EPYC).", "Together these used 2.7 vCPU-hours."]}}